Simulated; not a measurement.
{"series": "interstitial H in a stack of amorphous HfO₂ on amorphous SiO₂, by its depth at interface 1, amorphous HfO₂ under amorphous SiO₂", "what_changes": "its depth, and with it the local bonds and strain, and the potential of any built-in field, which in a glass is an accident of this small cell", "about": "These values are gathered from the members' own records, and the series may have further members that aren't given here. A pair of members is compared in the methods that have both. The methods disagree on it if two put it in opposite orders, each by more than any stated margin, and it's otherwise too close to tell if one is within that margin. Signs are counted likewise. A percentage is null where the mean size is within the margin. Agreement between methods doesn't show that they're right.", "quantities": [{"quantity": "the formation energy of charge +1, in eV, with atoms exchanged with their elements and the Fermi level at the valence edge of amorphous HfO₂", "methods_and_checks": ["Plane-wave PAW DFT, with waves that fade out about a cutoff of 510 eV and end at 561, the one k-point (¼, ¼, ¼) and 0.01 eV of Gaussian smearing. The meta-GGA r²SCAN and the screened hybrid HSE06 each relaxed all the atoms, at a fixed lattice. Each cell is a periodic stack of 200 to 350 atoms or so, and a charge's images are corrected for in a model of layered dielectrics. Each charge has the lowest form that a search found near that site with the charge kept at the defect. Where a level lies outside the stack's gap, one of its charges is only metastable, and may lie several eV over a form that gives its carrier to the bands. A layer's band edges are calculated apart, in the same functional on a k-mesh, and lined up by the potential at its inner atoms. They are the bulk material's, and lack a thin layer's confinement, though a monolayer's are those of the lone sheet. A crystal's have r²SCAN's shift from spin–orbit coupling, which nothing else has, and a glass's lie in the tails of its bands. Against 10 measured levels of dangling bonds at Si and SiC under SiO₂, HSE06 was 0.58 eV off on average (28% of the gap). That failed our check, as it did no better between like cases than predicting no change. On Si its +1/0 levels were on average 0.31 eV too low (28%), and its 0/−1 levels 0.13 eV too high (12%). On SiC those of a C adatom over a second-layer C, which may not be the measured centre, were 2.01 eV too high (62%). Against 46 measured levels of main-group defects in bulk crystals, placed in the middle of such stacks' channels, HSE06 gave a value for 43, and was 0.13 eV off on average (7% of the gap). That missed our marks, but beat predicting no change between like cases. Against 24 measured levels of transition metals placed likewise, HSE06 was 0.18 eV off on average (13% of the gap). That passed our check. Against 9 measured levels in insulators, which are less surely assigned, HSE06 gave a value for 7, and was 0.54 eV off on average (8% of the insulator's calculated gap), mostly too low. That missed our marks, but beat predicting no change between like cases. Against 36 measured valence offsets at insulators, HSE06 was 0.73 eV off on average (36% of their size), mostly too low. That missed our marks, but beat predicting no change between like cases. HSE06's isotropic hyperfine couplings were a median of 22% from 9 measured ones. That missed our marks, but beat predicting no change between like cases."], "members": [{"member": "4.6 Å into the amorphous HfO₂ from interface 1, amorphous HfO₂ under amorphous SiO₂ (started beside O189)", "HSE06": -3.56, "HISS": -4.2, "r²SCAN": -2.74}, {"member": "3.9 Å into the amorphous HfO₂ from interface 1, amorphous HfO₂ under amorphous SiO₂ (started beside O114)", "note": "In charge 0 the atoms ended in different forms in HSE06 and r²SCAN, so part of their difference is one of structure. In HSE06's charge 0 the H is no atom or hydride, but still a proton on an anion, and each electron beyond charge +1 lies on the stack's own atoms beside it. A cell of twice the area moves HSE06's energy of charge +2 by +0.17 eV, so the values aren't converged to better than that.", "HSE06": -3.17, "HISS": -3.77, "r²SCAN": -2.32}, {"member": "0.9 Å into the amorphous HfO₂ from interface 1, amorphous HfO₂ under amorphous SiO₂ (started beside O71)", "note": "In HSE06's charge 0 the H is no atom or hydride, but still a proton on an anion, and each electron beyond charge +1 lies on the stack's own atoms beside it.", "HSE06": -2.98, "HISS": -3.56, "r²SCAN": -2.16}, {"member": "0.0 Å into the amorphous SiO₂ from interface 1, amorphous HfO₂ under amorphous SiO₂ (started beside O80)", "note": "In charge +1 the atoms ended in different forms in HSE06 and r²SCAN, so part of their difference is one of structure. In HSE06's charge 0 the H is no atom or hydride, but still a proton on an anion, and each electron beyond charge +1 lies on the stack's own atoms beside it. In HSE06's charge 0 the atoms that have moved or rebonded reach nearly or right across the cell, so that form may need its own periodic images. ", "HSE06": -3.19, "HISS": -3.8, "r²SCAN": -2.32}, {"member": "0.8 Å into the amorphous SiO₂ from interface 1, amorphous HfO₂ under amorphous SiO₂ (started beside O83)", "note": "In HSE06's charge −1 the stack has rebonded well beyond the defect, and an atom over 5 Å away has moved by over 1 Å. Its energy and levels include that rearrangement. In HSE06's charge 0 the H is no atom or hydride, but still a proton on an anion, and each electron beyond charge +1 lies on the stack's own atoms beside it. In HSE06's charge −1 the atoms that have moved or rebonded reach nearly or right across the cell, so that form may need its own periodic images. A cell of twice the area gave no check of it.", "HSE06": -2.78, "HISS": -3.34, "r²SCAN": -1.92}, {"member": "1.7 Å into the amorphous SiO₂ from interface 1, amorphous HfO₂ under amorphous SiO₂ (started beside O222)", "note": "In HSE06's charge −1 the stack has rebonded well beyond the defect, and an atom over 5 Å away has moved by over 1 Å. Its energy and levels include that rearrangement. In HSE06's charge 0 the H is no atom or hydride, but still a proton on an anion, and each electron beyond charge +1 lies on the stack's own atoms beside it. In a cell of twice the area, charge 0 relaxed to other bonds, which is part of its change there. In HSE06's charge −1 the atoms that have moved or rebonded reach nearly or right across the cell, so that form may need its own periodic images. ", "HSE06": -3.03, "HISS": -3.65, "r²SCAN": -2.18}, {"member": "2.1 Å into the amorphous SiO₂ from interface 1, amorphous HfO₂ under amorphous SiO₂ (started beside O44)", "note": "A cell of twice the area moves HSE06's energy of charge −1 by -0.31 eV, so the values aren't converged to better than that.", "HSE06": -3.26, "HISS": -3.88, "r²SCAN": -2.41}, {"member": "2.6 Å into the amorphous SiO₂ from interface 1, amorphous HfO₂ under amorphous SiO₂ (started beside O168)", "HSE06": -2.52, "HISS": -3.06, "r²SCAN": -1.62}], "agreement": {"margin": 0.05, "all methods": {"on_each_member's_sign": {"agree": 8, "disagree": 0}, "on_each_pair's_order": {"agree": 26, "disagree": 0, "too_close_to_tell": 2}}, "HISS against HSE06": {"on_each_member's_sign": {"agree": 8, "disagree": 0}, "on_each_pair's_order": {"agree": 26, "disagree": 0, "too_close_to_tell": 2}, "mean_difference": -0.596, "mean_absolute_difference_as_percent_of_the_mean_size": 19.5, "mean_absolute_difference_in_changes_between_members_as_percent_of_their_mean_size": 10.8}, "r²SCAN against HSE06": {"on_each_member's_sign": {"agree": 8, "disagree": 0}, "on_each_pair's_order": {"agree": 26, "disagree": 0, "too_close_to_tell": 2}, "mean_difference": 0.852, "mean_absolute_difference_as_percent_of_the_mean_size": 27.8, "mean_absolute_difference_in_changes_between_members_as_percent_of_their_mean_size": 8.0}}}, {"quantity": "the level +1/0, in eV over the valence edge of amorphous HfO₂", "methods_and_checks": ["Plane-wave PAW DFT, with waves that fade out about a cutoff of 510 eV and end at 561, the one k-point (¼, ¼, ¼) and 0.01 eV of Gaussian smearing. The meta-GGA r²SCAN and the screened hybrid HSE06 each relaxed all the atoms, at a fixed lattice. Each cell is a periodic stack of 200 to 350 atoms or so, and a charge's images are corrected for in a model of layered dielectrics. Each charge has the lowest form that a search found near that site with the charge kept at the defect. Where a level lies outside the stack's gap, one of its charges is only metastable, and may lie several eV over a form that gives its carrier to the bands. A layer's band edges are calculated apart, in the same functional on a k-mesh, and lined up by the potential at its inner atoms. They are the bulk material's, and lack a thin layer's confinement, though a monolayer's are those of the lone sheet. A crystal's have r²SCAN's shift from spin–orbit coupling, which nothing else has, and a glass's lie in the tails of its bands. Against 10 measured levels of dangling bonds at Si and SiC under SiO₂, HSE06 was 0.58 eV off on average (28% of the gap). That failed our check, as it did no better between like cases than predicting no change. On Si its +1/0 levels were on average 0.31 eV too low (28%), and its 0/−1 levels 0.13 eV too high (12%). On SiC those of a C adatom over a second-layer C, which may not be the measured centre, were 2.01 eV too high (62%). Against 46 measured levels of main-group defects in bulk crystals, placed in the middle of such stacks' channels, HSE06 gave a value for 43, and was 0.13 eV off on average (7% of the gap). That missed our marks, but beat predicting no change between like cases. Against 24 measured levels of transition metals placed likewise, HSE06 was 0.18 eV off on average (13% of the gap). That passed our check. Against 9 measured levels in insulators, which are less surely assigned, HSE06 gave a value for 7, and was 0.54 eV off on average (8% of the insulator's calculated gap), mostly too low. That missed our marks, but beat predicting no change between like cases. Against 36 measured valence offsets at insulators, HSE06 was 0.73 eV off on average (36% of their size), mostly too low. That missed our marks, but beat predicting no change between like cases. HSE06's isotropic hyperfine couplings were a median of 22% from 9 measured ones. That missed our marks, but beat predicting no change between like cases."], "members": [{"member": "in charge +1, 4.6 Å into the amorphous HfO₂ from interface 1, amorphous HfO₂ under amorphous SiO₂; in charge 0, 3.8 Å into the amorphous HfO₂ from interface 1, amorphous HfO₂ under amorphous SiO₂ (started beside O189)", "note": "In HSE06 these two charges are never the lowest together.", "HSE06": 6.04, "HISS": 6.67, "TASK": 5.64, "r²SCAN": 5.08}, {"member": "in charge +1, 3.9 Å into the amorphous HfO₂ from interface 1, amorphous HfO₂ under amorphous SiO₂; in charge 0, 4.0 Å into the amorphous HfO₂ from interface 1, amorphous HfO₂ under amorphous SiO₂ (started beside O114)", "note": "In HSE06 these two charges are never the lowest together. In charge 0 the atoms ended in different forms in HSE06 and r²SCAN, so part of their difference is one of structure. In HSE06's charge 0 the H is no atom or hydride, but still a proton on an anion, and each electron beyond charge +1 lies on the stack's own atoms beside it. A cell of twice the area moves HSE06's energy of charge +2 by +0.17 eV, so the values aren't converged to better than that.", "HSE06": 5.5, "HISS": 6.23, "TASK": 5.22, "r²SCAN": 4.78}, {"member": "in charge +1, 0.0 Å into the amorphous SiO₂ from interface 1, amorphous HfO₂ under amorphous SiO₂; in charge 0, 1.8 Å into the amorphous HfO₂ from interface 1, amorphous HfO₂ under amorphous SiO₂ (started beside O80)", "note": "In HSE06 these two charges are never the lowest together. In charge +1 the atoms ended in different forms in HSE06 and r²SCAN, so part of their difference is one of structure. In HSE06's charge 0 the H is no atom or hydride, but still a proton on an anion, and each electron beyond charge +1 lies on the stack's own atoms beside it. In HSE06's charge 0 the atoms that have moved or rebonded reach nearly or right across the cell, so that form may need its own periodic images. ", "HSE06": 4.88, "HISS": 5.56, "TASK": 4.56, "r²SCAN": 4.02}, {"member": "in charge +1, 0.9 Å into the amorphous HfO₂ from interface 1, amorphous HfO₂ under amorphous SiO₂; in charge 0, 0.8 Å into the amorphous HfO₂ from interface 1, amorphous HfO₂ under amorphous SiO₂ (started beside O71)", "note": "In HSE06 these two charges are never the lowest together. In HSE06's charge 0 the H is no atom or hydride, but still a proton on an anion, and each electron beyond charge +1 lies on the stack's own atoms beside it.", "HSE06": 4.87, "HISS": 5.5, "TASK": 4.91, "r²SCAN": 4.07}, {"member": "in charge +1, 0.8 Å into the amorphous SiO₂ from interface 1, amorphous HfO₂ under amorphous SiO₂; in charge 0, 0.1 Å into the amorphous HfO₂ from interface 1, amorphous HfO₂ under amorphous SiO₂ (started beside O83)", "note": "In HSE06 these two charges are never the lowest together. In HSE06's charge −1 the stack has rebonded well beyond the defect, and an atom over 5 Å away has moved by over 1 Å. Its energy and levels include that rearrangement. In HSE06's charge 0 the H is no atom or hydride, but still a proton on an anion, and each electron beyond charge +1 lies on the stack's own atoms beside it. In HSE06's charge −1 the atoms that have moved or rebonded reach nearly or right across the cell, so that form may need its own periodic images. A cell of twice the area gave no check of it.", "HSE06": 4.93, "HISS": 5.7, "TASK": 4.47, "r²SCAN": 4.12}, {"member": "in charge +1, 1.7 Å into the amorphous SiO₂ from interface 1, amorphous HfO₂ under amorphous SiO₂; in charge 0, 0.8 Å into the amorphous SiO₂ from interface 1, amorphous HfO₂ under amorphous SiO₂ (started beside O222)", "note": "In HSE06 these two charges are never the lowest together. In HSE06's charge −1 the stack has rebonded well beyond the defect, and an atom over 5 Å away has moved by over 1 Å. Its energy and levels include that rearrangement. In HSE06's charge 0 the H is no atom or hydride, but still a proton on an anion, and each electron beyond charge +1 lies on the stack's own atoms beside it. In a cell of twice the area, charge 0 relaxed to other bonds, which is part of its change there. In HSE06's charge −1 the atoms that have moved or rebonded reach nearly or right across the cell, so that form may need its own periodic images. ", "HSE06": 4.91, "HISS": 5.63, "TASK": 4.43, "r²SCAN": 4.09}, {"member": "in charge +1, 2.6 Å into the amorphous SiO₂ from interface 1, amorphous HfO₂ under amorphous SiO₂; in charge 0, 3.4 Å into the amorphous SiO₂ from interface 1, amorphous HfO₂ under amorphous SiO₂ (started beside O168)", "note": "In HSE06 these two charges are never the lowest together.", "HSE06": 5.3, "HISS": 5.89, "TASK": 5.0, "r²SCAN": 4.27}], "agreement": {"margin": 0.05, "HISS against HSE06": {"on_each_member's_sign": {"agree": 7, "disagree": 0}, "on_each_pair's_order": {"agree": 16, "disagree": 0, "too_close_to_tell": 5}, "mean_difference": 0.679, "mean_absolute_difference_as_percent_of_the_mean_size": 13.0, "mean_absolute_difference_in_changes_between_members_as_percent_of_their_mean_size": 16.1}, "TASK against HSE06": {"on_each_member's_sign": {"agree": 7, "disagree": 0}, "on_each_pair's_order": {"agree": 15, "disagree": 1, "too_close_to_tell": 5}, "mean_difference": -0.314, "mean_absolute_difference_as_percent_of_the_mean_size": 6.3, "mean_absolute_difference_in_changes_between_members_as_percent_of_their_mean_size": 39.3}, "r²SCAN against HSE06": {"on_each_member's_sign": {"agree": 7, "disagree": 0}, "on_each_pair's_order": {"agree": 15, "disagree": 0, "too_close_to_tell": 6}, "mean_difference": -0.857, "mean_absolute_difference_as_percent_of_the_mean_size": 16.5, "mean_absolute_difference_in_changes_between_members_as_percent_of_their_mean_size": 25.3}}}, {"quantity": "the formation energy of charge 0, in eV, with atoms exchanged with their elements", "methods_and_checks": ["Plane-wave PAW DFT, with waves that fade out about a cutoff of 510 eV and end at 561, the one k-point (¼, ¼, ¼) and 0.01 eV of Gaussian smearing. The meta-GGA r²SCAN and the screened hybrid HSE06 each relaxed all the atoms, at a fixed lattice. Each cell is a periodic stack of 200 to 350 atoms or so, and a charge's images are corrected for in a model of layered dielectrics. Each charge has the lowest form that a search found near that site with the charge kept at the defect. Where a level lies outside the stack's gap, one of its charges is only metastable, and may lie several eV over a form that gives its carrier to the bands. A layer's band edges are calculated apart, in the same functional on a k-mesh, and lined up by the potential at its inner atoms. They are the bulk material's, and lack a thin layer's confinement, though a monolayer's are those of the lone sheet. A crystal's have r²SCAN's shift from spin–orbit coupling, which nothing else has, and a glass's lie in the tails of its bands. Against 10 measured levels of dangling bonds at Si and SiC under SiO₂, HSE06 was 0.58 eV off on average (28% of the gap). That failed our check, as it did no better between like cases than predicting no change. On Si its +1/0 levels were on average 0.31 eV too low (28%), and its 0/−1 levels 0.13 eV too high (12%). On SiC those of a C adatom over a second-layer C, which may not be the measured centre, were 2.01 eV too high (62%). Against 46 measured levels of main-group defects in bulk crystals, placed in the middle of such stacks' channels, HSE06 gave a value for 43, and was 0.13 eV off on average (7% of the gap). That missed our marks, but beat predicting no change between like cases. Against 24 measured levels of transition metals placed likewise, HSE06 was 0.18 eV off on average (13% of the gap). That passed our check. Against 9 measured levels in insulators, which are less surely assigned, HSE06 gave a value for 7, and was 0.54 eV off on average (8% of the insulator's calculated gap), mostly too low. That missed our marks, but beat predicting no change between like cases. Against 36 measured valence offsets at insulators, HSE06 was 0.73 eV off on average (36% of their size), mostly too low. That missed our marks, but beat predicting no change between like cases. HSE06's isotropic hyperfine couplings were a median of 22% from 9 measured ones. That missed our marks, but beat predicting no change between like cases."], "members": [{"member": "4.0 Å into the amorphous HfO₂ from interface 1, amorphous HfO₂ under amorphous SiO₂ (started beside O114)", "note": "In charge 0 the atoms ended in different forms in HSE06 and r²SCAN, so part of their difference is one of structure. In HSE06's charge 0 the H is no atom or hydride, but still a proton on an anion, and each electron beyond charge +1 lies on the stack's own atoms beside it. A cell of twice the area moves HSE06's energy of charge +2 by +0.17 eV, so the values aren't converged to better than that.", "HSE06": 2.32, "HISS": 2.47, "r²SCAN": 2.46}, {"member": "3.8 Å into the amorphous HfO₂ from interface 1, amorphous HfO₂ under amorphous SiO₂ (started beside O189)", "HSE06": 2.48, "HISS": 2.47, "r²SCAN": 2.34}, {"member": "1.8 Å into the amorphous HfO₂ from interface 1, amorphous HfO₂ under amorphous SiO₂ (started beside O80)", "note": "In charge +1 the atoms ended in different forms in HSE06 and r²SCAN, so part of their difference is one of structure. In HSE06's charge 0 the H is no atom or hydride, but still a proton on an anion, and each electron beyond charge +1 lies on the stack's own atoms beside it. In HSE06's charge 0 the atoms that have moved or rebonded reach nearly or right across the cell, so that form may need its own periodic images. ", "HSE06": 1.69, "HISS": 1.76, "r²SCAN": 1.7}, {"member": "0.8 Å into the amorphous HfO₂ from interface 1, amorphous HfO₂ under amorphous SiO₂ (started beside O71)", "note": "In HSE06's charge 0 the H is no atom or hydride, but still a proton on an anion, and each electron beyond charge +1 lies on the stack's own atoms beside it.", "HSE06": 1.89, "HISS": 1.93, "r²SCAN": 1.91}, {"member": "0.1 Å into the amorphous HfO₂ from interface 1, amorphous HfO₂ under amorphous SiO₂ (started beside O83)", "note": "In HSE06's charge −1 the stack has rebonded well beyond the defect, and an atom over 5 Å away has moved by over 1 Å. Its energy and levels include that rearrangement. In HSE06's charge 0 the H is no atom or hydride, but still a proton on an anion, and each electron beyond charge +1 lies on the stack's own atoms beside it. In HSE06's charge −1 the atoms that have moved or rebonded reach nearly or right across the cell, so that form may need its own periodic images. A cell of twice the area gave no check of it.", "HSE06": 2.15, "HISS": 2.37, "r²SCAN": 2.2}, {"member": "0.8 Å into the amorphous SiO₂ from interface 1, amorphous HfO₂ under amorphous SiO₂ (started beside O222)", "note": "In HSE06's charge −1 the stack has rebonded well beyond the defect, and an atom over 5 Å away has moved by over 1 Å. Its energy and levels include that rearrangement. In HSE06's charge 0 the H is no atom or hydride, but still a proton on an anion, and each electron beyond charge +1 lies on the stack's own atoms beside it. In a cell of twice the area, charge 0 relaxed to other bonds, which is part of its change there. In HSE06's charge −1 the atoms that have moved or rebonded reach nearly or right across the cell, so that form may need its own periodic images. ", "HSE06": 1.88, "HISS": 1.99, "r²SCAN": 1.9}, {"member": "3.4 Å into the amorphous SiO₂ from interface 1, amorphous HfO₂ under amorphous SiO₂ (started beside O168)", "HSE06": 2.78, "HISS": 2.83, "r²SCAN": 2.66}], "agreement": {"margin": 0.05, "all methods": {"on_each_member's_sign": {"agree": 7, "disagree": 0}, "on_each_pair's_order": {"agree": 19, "disagree": 1, "too_close_to_tell": 1}}, "HISS against HSE06": {"on_each_member's_sign": {"agree": 7, "disagree": 0}, "on_each_pair's_order": {"agree": 19, "disagree": 0, "too_close_to_tell": 2}, "mean_difference": 0.09, "mean_absolute_difference_as_percent_of_the_mean_size": 4.3, "mean_absolute_difference_in_changes_between_members_as_percent_of_their_mean_size": 19.8}, "r²SCAN against HSE06": {"on_each_member's_sign": {"agree": 7, "disagree": 0}, "on_each_pair's_order": {"agree": 19, "disagree": 1, "too_close_to_tell": 1}, "mean_difference": -0.00286, "mean_absolute_difference_as_percent_of_the_mean_size": 3.3, "mean_absolute_difference_in_changes_between_members_as_percent_of_their_mean_size": 24.3}}}, {"quantity": "the level +1/−1, in eV over the valence edge of amorphous HfO₂", "methods_and_checks": ["Plane-wave PAW DFT, with waves that fade out about a cutoff of 510 eV and end at 561, the one k-point (¼, ¼, ¼) and 0.01 eV of Gaussian smearing. The meta-GGA r²SCAN and the screened hybrid HSE06 each relaxed all the atoms, at a fixed lattice. Each cell is a periodic stack of 200 to 350 atoms or so, and a charge's images are corrected for in a model of layered dielectrics. Each charge has the lowest form that a search found near that site with the charge kept at the defect. Where a level lies outside the stack's gap, one of its charges is only metastable, and may lie several eV over a form that gives its carrier to the bands. A layer's band edges are calculated apart, in the same functional on a k-mesh, and lined up by the potential at its inner atoms. They are the bulk material's, and lack a thin layer's confinement, though a monolayer's are those of the lone sheet. A crystal's have r²SCAN's shift from spin–orbit coupling, which nothing else has, and a glass's lie in the tails of its bands. Against 10 measured levels of dangling bonds at Si and SiC under SiO₂, HSE06 was 0.58 eV off on average (28% of the gap). That failed our check, as it did no better between like cases than predicting no change. On Si its +1/0 levels were on average 0.31 eV too low (28%), and its 0/−1 levels 0.13 eV too high (12%). On SiC those of a C adatom over a second-layer C, which may not be the measured centre, were 2.01 eV too high (62%). Against 46 measured levels of main-group defects in bulk crystals, placed in the middle of such stacks' channels, HSE06 gave a value for 43, and was 0.13 eV off on average (7% of the gap). That missed our marks, but beat predicting no change between like cases. Against 24 measured levels of transition metals placed likewise, HSE06 was 0.18 eV off on average (13% of the gap). That passed our check. Against 9 measured levels in insulators, which are less surely assigned, HSE06 gave a value for 7, and was 0.54 eV off on average (8% of the insulator's calculated gap), mostly too low. That missed our marks, but beat predicting no change between like cases. Against 36 measured valence offsets at insulators, HSE06 was 0.73 eV off on average (36% of their size), mostly too low. That missed our marks, but beat predicting no change between like cases. HSE06's isotropic hyperfine couplings were a median of 22% from 9 measured ones. That missed our marks, but beat predicting no change between like cases."], "members": [{"member": "in charge +1, 4.6 Å into the amorphous HfO₂ from interface 1, amorphous HfO₂ under amorphous SiO₂; in charge −1, 3.0 Å into the amorphous HfO₂ from interface 1, amorphous HfO₂ under amorphous SiO₂ (started beside O189)", "HSE06": 3.94, "HISS": 4.58, "TASK": 3.38, "r²SCAN": 3.11}, {"member": "in charge +1, 3.9 Å into the amorphous HfO₂ from interface 1, amorphous HfO₂ under amorphous SiO₂; in charge −1, 2.4 Å into the amorphous HfO₂ from interface 1, amorphous HfO₂ under amorphous SiO₂ (started beside O114)", "note": "In charge 0 the atoms ended in different forms in HSE06 and r²SCAN, so part of their difference is one of structure. In HSE06's charge 0 the H is no atom or hydride, but still a proton on an anion, and each electron beyond charge +1 lies on the stack's own atoms beside it. A cell of twice the area moves HSE06's energy of charge +2 by +0.17 eV, so the values aren't converged to better than that.", "HSE06": 3.95, "HISS": 4.6, "TASK": 3.41, "r²SCAN": 3.1}, {"member": "in charge +1, 0.0 Å into the amorphous SiO₂ from interface 1, amorphous HfO₂ under amorphous SiO₂; in charge −1, 1.8 Å into the amorphous HfO₂ from interface 1, amorphous HfO₂ under amorphous SiO₂ (started beside O80)", "note": "In charge +1 the atoms ended in different forms in HSE06 and r²SCAN, so part of their difference is one of structure. In HSE06's charge 0 the H is no atom or hydride, but still a proton on an anion, and each electron beyond charge +1 lies on the stack's own atoms beside it. In HSE06's charge 0 the atoms that have moved or rebonded reach nearly or right across the cell, so that form may need its own periodic images. ", "HSE06": 3.91, "HISS": 4.56, "TASK": 3.41, "r²SCAN": 3.07}, {"member": "in charge +1, 0.9 Å into the amorphous HfO₂ from interface 1, amorphous HfO₂ under amorphous SiO₂; in charge −1, 0.4 Å into the amorphous HfO₂ from interface 1, amorphous HfO₂ under amorphous SiO₂ (started beside O71)", "note": "In HSE06's charge 0 the H is no atom or hydride, but still a proton on an anion, and each electron beyond charge +1 lies on the stack's own atoms beside it.", "HSE06": 3.65, "HISS": 4.25, "TASK": 3.21, "r²SCAN": 2.81}, {"member": "in charge +1, 0.8 Å into the amorphous SiO₂ from interface 1, amorphous HfO₂ under amorphous SiO₂; in charge −1, 0.2 Å into the amorphous HfO₂ from interface 1, amorphous HfO₂ under amorphous SiO₂ (started beside O83)", "note": "In HSE06's charge −1 the stack has rebonded well beyond the defect, and an atom over 5 Å away has moved by over 1 Å. Its energy and levels include that rearrangement. In HSE06's charge 0 the H is no atom or hydride, but still a proton on an anion, and each electron beyond charge +1 lies on the stack's own atoms beside it. In HSE06's charge −1 the atoms that have moved or rebonded reach nearly or right across the cell, so that form may need its own periodic images. A cell of twice the area gave no check of it.", "HSE06": 3.54, "HISS": 4.14, "TASK": 2.91, "r²SCAN": 2.68}, {"member": "in charge +1, 1.7 Å into the amorphous SiO₂ from interface 1, amorphous HfO₂ under amorphous SiO₂; in charge −1, 0.5 Å into the amorphous SiO₂ from interface 1, amorphous HfO₂ under amorphous SiO₂ (started beside O222)", "note": "In HSE06's charge −1 the stack has rebonded well beyond the defect, and an atom over 5 Å away has moved by over 1 Å. Its energy and levels include that rearrangement. In HSE06's charge 0 the H is no atom or hydride, but still a proton on an anion, and each electron beyond charge +1 lies on the stack's own atoms beside it. In a cell of twice the area, charge 0 relaxed to other bonds, which is part of its change there. In HSE06's charge −1 the atoms that have moved or rebonded reach nearly or right across the cell, so that form may need its own periodic images. ", "HSE06": 3.68, "HISS": 4.27, "TASK": 3.09, "r²SCAN": 2.83}, {"member": "in charge +1, 2.1 Å into the amorphous SiO₂ from interface 1, amorphous HfO₂ under amorphous SiO₂; in charge −1, 0.9 Å into the amorphous SiO₂ from interface 1, amorphous HfO₂ under amorphous SiO₂ (started beside O44)", "note": "A cell of twice the area moves HSE06's energy of charge −1 by -0.31 eV, so the values aren't converged to better than that.", "HSE06": 3.76, "HISS": 4.43, "TASK": 3.19, "r²SCAN": 2.93}, {"member": "in charge +1, 2.6 Å into the amorphous SiO₂ from interface 1, amorphous HfO₂ under amorphous SiO₂; in charge −1, 3.2 Å into the amorphous SiO₂ from interface 1, amorphous HfO₂ under amorphous SiO₂ (started beside O168)", "HSE06": 3.68, "HISS": 4.27, "TASK": 3.21, "r²SCAN": 2.82}], "agreement": {"margin": 0.05, "HISS against HSE06": {"on_each_member's_sign": {"agree": 8, "disagree": 0}, "on_each_pair's_order": {"agree": 22, "disagree": 0, "too_close_to_tell": 6}, "mean_difference": 0.624, "mean_absolute_difference_as_percent_of_the_mean_size": 16.6, "mean_absolute_difference_in_changes_between_members_as_percent_of_their_mean_size": 20.6}, "TASK against HSE06": {"on_each_member's_sign": {"agree": 8, "disagree": 0}, "on_each_pair's_order": {"agree": 20, "disagree": 0, "too_close_to_tell": 8}, "mean_difference": -0.538, "mean_absolute_difference_as_percent_of_the_mean_size": 14.3, "mean_absolute_difference_in_changes_between_members_as_percent_of_their_mean_size": 42.4}, "r²SCAN against HSE06": {"on_each_member's_sign": {"agree": 8, "disagree": 0}, "on_each_pair's_order": {"agree": 22, "disagree": 0, "too_close_to_tell": 6}, "mean_difference": -0.845, "mean_absolute_difference_as_percent_of_the_mean_size": 22.5, "mean_absolute_difference_in_changes_between_members_as_percent_of_their_mean_size": 7.9}}}, {"quantity": "the level 0/−1, in eV over the valence edge of amorphous HfO₂", "methods_and_checks": ["Plane-wave PAW DFT, with waves that fade out about a cutoff of 510 eV and end at 561, the one k-point (¼, ¼, ¼) and 0.01 eV of Gaussian smearing. The meta-GGA r²SCAN and the screened hybrid HSE06 each relaxed all the atoms, at a fixed lattice. Each cell is a periodic stack of 200 to 350 atoms or so, and a charge's images are corrected for in a model of layered dielectrics. Each charge has the lowest form that a search found near that site with the charge kept at the defect. Where a level lies outside the stack's gap, one of its charges is only metastable, and may lie several eV over a form that gives its carrier to the bands. A layer's band edges are calculated apart, in the same functional on a k-mesh, and lined up by the potential at its inner atoms. They are the bulk material's, and lack a thin layer's confinement, though a monolayer's are those of the lone sheet. A crystal's have r²SCAN's shift from spin–orbit coupling, which nothing else has, and a glass's lie in the tails of its bands. Against 10 measured levels of dangling bonds at Si and SiC under SiO₂, HSE06 was 0.58 eV off on average (28% of the gap). That failed our check, as it did no better between like cases than predicting no change. On Si its +1/0 levels were on average 0.31 eV too low (28%), and its 0/−1 levels 0.13 eV too high (12%). On SiC those of a C adatom over a second-layer C, which may not be the measured centre, were 2.01 eV too high (62%). Against 46 measured levels of main-group defects in bulk crystals, placed in the middle of such stacks' channels, HSE06 gave a value for 43, and was 0.13 eV off on average (7% of the gap). That missed our marks, but beat predicting no change between like cases. Against 24 measured levels of transition metals placed likewise, HSE06 was 0.18 eV off on average (13% of the gap). That passed our check. Against 9 measured levels in insulators, which are less surely assigned, HSE06 gave a value for 7, and was 0.54 eV off on average (8% of the insulator's calculated gap), mostly too low. That missed our marks, but beat predicting no change between like cases. Against 36 measured valence offsets at insulators, HSE06 was 0.73 eV off on average (36% of their size), mostly too low. That missed our marks, but beat predicting no change between like cases. HSE06's isotropic hyperfine couplings were a median of 22% from 9 measured ones. That missed our marks, but beat predicting no change between like cases."], "members": [{"member": "in charge 0, 3.8 Å into the amorphous HfO₂ from interface 1, amorphous HfO₂ under amorphous SiO₂; in charge −1, 3.0 Å into the amorphous HfO₂ from interface 1, amorphous HfO₂ under amorphous SiO₂ (started beside O189)", "note": "In HSE06 these two charges are never the lowest together.", "HSE06": 1.85, "HISS": 2.48, "TASK": 1.12, "r²SCAN": 1.15}, {"member": "in charge 0, 4.0 Å into the amorphous HfO₂ from interface 1, amorphous HfO₂ under amorphous SiO₂; in charge −1, 2.4 Å into the amorphous HfO₂ from interface 1, amorphous HfO₂ under amorphous SiO₂ (started beside O114)", "note": "In HSE06 these two charges are never the lowest together. In charge 0 the atoms ended in different forms in HSE06 and r²SCAN, so part of their difference is one of structure. In HSE06's charge 0 the H is no atom or hydride, but still a proton on an anion, and each electron beyond charge +1 lies on the stack's own atoms beside it. A cell of twice the area moves HSE06's energy of charge +2 by +0.17 eV, so the values aren't converged to better than that.", "HSE06": 2.4, "HISS": 2.97, "TASK": 1.6, "r²SCAN": 1.43}, {"member": "in charge 0, 1.8 Å into the amorphous HfO₂ from interface 1, amorphous HfO₂ under amorphous SiO₂; in charge −1, 1.8 Å into the amorphous HfO₂ from interface 1, amorphous HfO₂ under amorphous SiO₂ (started beside O80)", "note": "In HSE06 these two charges are never the lowest together. In charge +1 the atoms ended in different forms in HSE06 and r²SCAN, so part of their difference is one of structure. In HSE06's charge 0 the H is no atom or hydride, but still a proton on an anion, and each electron beyond charge +1 lies on the stack's own atoms beside it. In HSE06's charge 0 the atoms that have moved or rebonded reach nearly or right across the cell, so that form may need its own periodic images. ", "HSE06": 2.93, "HISS": 3.55, "TASK": 2.25, "r²SCAN": 2.12}, {"member": "in charge 0, 0.8 Å into the amorphous HfO₂ from interface 1, amorphous HfO₂ under amorphous SiO₂; in charge −1, 0.4 Å into the amorphous HfO₂ from interface 1, amorphous HfO₂ under amorphous SiO₂ (started beside O71)", "note": "In HSE06 these two charges are never the lowest together. In HSE06's charge 0 the H is no atom or hydride, but still a proton on an anion, and each electron beyond charge +1 lies on the stack's own atoms beside it.", "HSE06": 2.43, "HISS": 3.01, "TASK": 1.51, "r²SCAN": 1.55}, {"member": "in charge 0, 0.1 Å into the amorphous HfO₂ from interface 1, amorphous HfO₂ under amorphous SiO₂; in charge −1, 0.2 Å into the amorphous HfO₂ from interface 1, amorphous HfO₂ under amorphous SiO₂ (started beside O83)", "note": "In HSE06 these two charges are never the lowest together. In HSE06's charge −1 the stack has rebonded well beyond the defect, and an atom over 5 Å away has moved by over 1 Å. Its energy and levels include that rearrangement. In HSE06's charge 0 the H is no atom or hydride, but still a proton on an anion, and each electron beyond charge +1 lies on the stack's own atoms beside it. In HSE06's charge −1 the atoms that have moved or rebonded reach nearly or right across the cell, so that form may need its own periodic images. A cell of twice the area gave no check of it.", "HSE06": 2.15, "HISS": 2.57, "TASK": 1.35, "r²SCAN": 1.23}, {"member": "in charge 0, 0.8 Å into the amorphous SiO₂ from interface 1, amorphous HfO₂ under amorphous SiO₂; in charge −1, 0.5 Å into the amorphous SiO₂ from interface 1, amorphous HfO₂ under amorphous SiO₂ (started beside O222)", "note": "In HSE06 these two charges are never the lowest together. In HSE06's charge −1 the stack has rebonded well beyond the defect, and an atom over 5 Å away has moved by over 1 Å. Its energy and levels include that rearrangement. In HSE06's charge 0 the H is no atom or hydride, but still a proton on an anion, and each electron beyond charge +1 lies on the stack's own atoms beside it. In a cell of twice the area, charge 0 relaxed to other bonds, which is part of its change there. In HSE06's charge −1 the atoms that have moved or rebonded reach nearly or right across the cell, so that form may need its own periodic images. ", "HSE06": 2.46, "HISS": 2.91, "TASK": 1.75, "r²SCAN": 1.58}, {"member": "in charge 0, 3.4 Å into the amorphous SiO₂ from interface 1, amorphous HfO₂ under amorphous SiO₂; in charge −1, 3.2 Å into the amorphous SiO₂ from interface 1, amorphous HfO₂ under amorphous SiO₂ (started beside O168)", "note": "In HSE06 these two charges are never the lowest together.", "HSE06": 2.06, "HISS": 2.64, "TASK": 1.42, "r²SCAN": 1.36}], "agreement": {"margin": 0.05, "HISS against HSE06": {"on_each_member's_sign": {"agree": 7, "disagree": 0}, "on_each_pair's_order": {"agree": 17, "disagree": 2, "too_close_to_tell": 2}, "mean_difference": 0.55, "mean_absolute_difference_as_percent_of_the_mean_size": 23.6, "mean_absolute_difference_in_changes_between_members_as_percent_of_their_mean_size": 22.7}, "TASK against HSE06": {"on_each_member's_sign": {"agree": 7, "disagree": 0}, "on_each_pair's_order": {"agree": 18, "disagree": 1, "too_close_to_tell": 2}, "mean_difference": -0.754, "mean_absolute_difference_as_percent_of_the_mean_size": 32.4, "mean_absolute_difference_in_changes_between_members_as_percent_of_their_mean_size": 27.1}, "r²SCAN against HSE06": {"on_each_member's_sign": {"agree": 7, "disagree": 0}, "on_each_pair's_order": {"agree": 18, "disagree": 1, "too_close_to_tell": 2}, "mean_difference": -0.837, "mean_absolute_difference_as_percent_of_the_mean_size": 36.0, "mean_absolute_difference_in_changes_between_members_as_percent_of_their_mean_size": 30.6}}}, {"quantity": "the formation energy of charge −1, in eV, with atoms exchanged with their elements and the Fermi level at the valence edge of amorphous HfO₂", "methods_and_checks": ["Plane-wave PAW DFT, with waves that fade out about a cutoff of 510 eV and end at 561, the one k-point (¼, ¼, ¼) and 0.01 eV of Gaussian smearing. The meta-GGA r²SCAN and the screened hybrid HSE06 each relaxed all the atoms, at a fixed lattice. Each cell is a periodic stack of 200 to 350 atoms or so, and a charge's images are corrected for in a model of layered dielectrics. Each charge has the lowest form that a search found near that site with the charge kept at the defect. Where a level lies outside the stack's gap, one of its charges is only metastable, and may lie several eV over a form that gives its carrier to the bands. A layer's band edges are calculated apart, in the same functional on a k-mesh, and lined up by the potential at its inner atoms. They are the bulk material's, and lack a thin layer's confinement, though a monolayer's are those of the lone sheet. A crystal's have r²SCAN's shift from spin–orbit coupling, which nothing else has, and a glass's lie in the tails of its bands. Against 10 measured levels of dangling bonds at Si and SiC under SiO₂, HSE06 was 0.58 eV off on average (28% of the gap). That failed our check, as it did no better between like cases than predicting no change. On Si its +1/0 levels were on average 0.31 eV too low (28%), and its 0/−1 levels 0.13 eV too high (12%). On SiC those of a C adatom over a second-layer C, which may not be the measured centre, were 2.01 eV too high (62%). Against 46 measured levels of main-group defects in bulk crystals, placed in the middle of such stacks' channels, HSE06 gave a value for 43, and was 0.13 eV off on average (7% of the gap). That missed our marks, but beat predicting no change between like cases. Against 24 measured levels of transition metals placed likewise, HSE06 was 0.18 eV off on average (13% of the gap). That passed our check. Against 9 measured levels in insulators, which are less surely assigned, HSE06 gave a value for 7, and was 0.54 eV off on average (8% of the insulator's calculated gap), mostly too low. That missed our marks, but beat predicting no change between like cases. Against 36 measured valence offsets at insulators, HSE06 was 0.73 eV off on average (36% of their size), mostly too low. That missed our marks, but beat predicting no change between like cases. HSE06's isotropic hyperfine couplings were a median of 22% from 9 measured ones. That missed our marks, but beat predicting no change between like cases."], "members": [{"member": "3.0 Å into the amorphous HfO₂ from interface 1, amorphous HfO₂ under amorphous SiO₂ (started beside O189)", "HSE06": 4.33, "HISS": 4.95, "r²SCAN": 3.49}, {"member": "2.4 Å into the amorphous HfO₂ from interface 1, amorphous HfO₂ under amorphous SiO₂ (started beside O114)", "note": "In charge 0 the atoms ended in different forms in HSE06 and r²SCAN, so part of their difference is one of structure. In HSE06's charge 0 the H is no atom or hydride, but still a proton on an anion, and each electron beyond charge +1 lies on the stack's own atoms beside it. A cell of twice the area moves HSE06's energy of charge +2 by +0.17 eV, so the values aren't converged to better than that.", "HSE06": 4.72, "HISS": 5.44, "r²SCAN": 3.89}, {"member": "1.8 Å into the amorphous HfO₂ from interface 1, amorphous HfO₂ under amorphous SiO₂ (started beside O80)", "note": "In charge +1 the atoms ended in different forms in HSE06 and r²SCAN, so part of their difference is one of structure. In HSE06's charge 0 the H is no atom or hydride, but still a proton on an anion, and each electron beyond charge +1 lies on the stack's own atoms beside it. In HSE06's charge 0 the atoms that have moved or rebonded reach nearly or right across the cell, so that form may need its own periodic images. ", "HSE06": 4.62, "HISS": 5.31, "r²SCAN": 3.81}, {"member": "0.4 Å into the amorphous HfO₂ from interface 1, amorphous HfO₂ under amorphous SiO₂ (started beside O71)", "note": "In HSE06's charge 0 the H is no atom or hydride, but still a proton on an anion, and each electron beyond charge +1 lies on the stack's own atoms beside it.", "HSE06": 4.33, "HISS": 4.94, "r²SCAN": 3.46}, {"member": "0.2 Å into the amorphous HfO₂ from interface 1, amorphous HfO₂ under amorphous SiO₂ (started beside O83)", "note": "In HSE06's charge −1 the stack has rebonded well beyond the defect, and an atom over 5 Å away has moved by over 1 Å. Its energy and levels include that rearrangement. In HSE06's charge 0 the H is no atom or hydride, but still a proton on an anion, and each electron beyond charge +1 lies on the stack's own atoms beside it. In HSE06's charge −1 the atoms that have moved or rebonded reach nearly or right across the cell, so that form may need its own periodic images. A cell of twice the area gave no check of it.", "HSE06": 4.3, "HISS": 4.93, "r²SCAN": 3.44}, {"member": "0.5 Å into the amorphous SiO₂ from interface 1, amorphous HfO₂ under amorphous SiO₂ (started beside O222)", "note": "In HSE06's charge −1 the stack has rebonded well beyond the defect, and an atom over 5 Å away has moved by over 1 Å. Its energy and levels include that rearrangement. In HSE06's charge 0 the H is no atom or hydride, but still a proton on an anion, and each electron beyond charge +1 lies on the stack's own atoms beside it. In a cell of twice the area, charge 0 relaxed to other bonds, which is part of its change there. In HSE06's charge −1 the atoms that have moved or rebonded reach nearly or right across the cell, so that form may need its own periodic images. ", "HSE06": 4.33, "HISS": 4.9, "r²SCAN": 3.49}, {"member": "0.9 Å into the amorphous SiO₂ from interface 1, amorphous HfO₂ under amorphous SiO₂ (started beside O44)", "note": "A cell of twice the area moves HSE06's energy of charge −1 by -0.31 eV, so the values aren't converged to better than that.", "HSE06": 4.27, "HISS": 4.99, "r²SCAN": 3.44}, {"member": "3.2 Å into the amorphous SiO₂ from interface 1, amorphous HfO₂ under amorphous SiO₂ (started beside O168)", "HSE06": 4.83, "HISS": 5.47, "r²SCAN": 4.02}], "agreement": {"margin": 0.05, "all methods": {"on_each_member's_sign": {"agree": 8, "disagree": 0}, "on_each_pair's_order": {"agree": 17, "disagree": 1, "too_close_to_tell": 10}}, "HISS against HSE06": {"on_each_member's_sign": {"agree": 8, "disagree": 0}, "on_each_pair's_order": {"agree": 17, "disagree": 1, "too_close_to_tell": 10}, "mean_difference": 0.65, "mean_absolute_difference_as_percent_of_the_mean_size": 14.6, "mean_absolute_difference_in_changes_between_members_as_percent_of_their_mean_size": 26.4}, "r²SCAN against HSE06": {"on_each_member's_sign": {"agree": 8, "disagree": 0}, "on_each_pair's_order": {"agree": 18, "disagree": 0, "too_close_to_tell": 10}, "mean_difference": -0.836, "mean_absolute_difference_as_percent_of_the_mean_size": 18.7, "mean_absolute_difference_in_changes_between_members_as_percent_of_their_mean_size": 10.3}}}]}